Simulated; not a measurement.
{"formula": "K2Sn2O3", "space_group": "R-3m", "property": "effective masses", "method": {"name": "r²SCAN without spin–orbit coupling or phonons, as the bare bands' conductivity masses, averaged over each edge's carriers at 300 K", "program": "The DFT code and BoltzTraP2 26.3.1", "known_error": "In our tests against HSE06 with spin–orbit coupling, r²SCAN's mean masses were 8% off for the electrons of 12 semiconductors and 13% off for the holes of nine, which were mostly too light."}, "notes": ["A carrier's mass is the harmonic mean over directions.", "The distance to the next band is the least at one k-point, among the states within 0.1 eV of the edge.", "Spin–orbit coupling on its heavy atoms can change the masses markedly.", "The remaining notes are on the crystal's structure and ground state.", "The gap in r²SCAN is typically 20 to 30% too narrow, by our tests.", "With spin–orbit coupling a gap in r²SCAN is usually too narrow, so it needn't be nearer the real one than the gap without."], "caution": "The crystal's structure or ground state is in some doubt; see the notes after the results.", "structure": {"cell": {"a": 6.014, "c": 14.265}, "sites": [["K", "3a", 0, 0, 0], ["K", "3b", 0, 0, 0.5], ["Sn", "6c", 0, 0, 0.2416], ["O", "9d", 0.5, 0, 0.5]], "relaxed_in": "r²SCAN", "starting_structure": "a measured one from the Crystallography Open Database"}, "values": {"electron_mass_mₑ": 0.48, "electron_masses_by_direction_mₑ": {"in the ab plane": 0.43, "along c": 0.63}, "electron_density_of_states_mass_mₑ": 0.85, "effective_density_of_conduction_states_at_300_K_per_cm3": 2e+19, "conduction_bottom_at": "Γ", "distance_to_the_next_conduction_band_eV": 0.0, "hole_mass_mₑ": 0.25, "hole_masses_by_direction_mₑ": {"in the ab plane": 0.21, "along c": 0.42}, "hole_density_of_states_mass_mₑ": 0.25, "effective_density_of_valence_states_at_300_K_per_cm3": 3.1e+18, "valence_top_at": "Γ", "distance_to_the_next_valence_band_eV": 2.17}, "ground_state": {"method": "r²SCAN", "program": "dft", "energy_above_hull_meV_per_atom": 5, "magnetic_order": "none"}, "notes_on_the_results": {"notes": ["Two bands meet at the conduction bottom.", "The remaining notes are on the crystal's structure and ground state.", "The crystal lies 5 meV per atom above another structure of this formula, one from the Materials Project in space group I2_13."]}, "run_times": {"this_property": ["r²SCAN single point with band energies, 4 runs (7 atoms, 4×4×4 k-mesh): from 8 s (bands at 44 k-points) to 12 s (bands at 146 k-points) on 4 vCPUs (AMD EPYC), summing to 41 s.", "r²SCAN single point with band energies, 2 runs (7 atoms, 4×4×4 k-mesh, bands at 320 k-points): 6 s each on 16 vCPUs (AMD EPYC).", "BoltzTraP2, band interpolation and Boltzmann transport (7 atoms, 3 bands, 415 irreducible k-points): 16 s on 4 vCPUs (Intel Xeon).", "Together these used 7.0 vCPU-minutes."]}}